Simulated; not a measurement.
{"formula": "CaGa2O4", "space_group": "Pna2_1", "property": "the electronic and static permittivities, Born charges and optical vibrations at Γ", "method": {"name": "the dielectric response, starting from the crystal as relaxed in BLYP", "program": "our DFT code", "run_in": "BLYP", "as_run": ["Our DFT code calculated the response to a field and the vibrations at Γ by perturbation theory in BLYP, for the relaxed crystal."], "by_quantity": ["birefringence: BLYP, of the electrons alone, at long wavelengths; in size", "refractive index: BLYP, of the electrons alone, at long wavelengths"], "in_general": "Perturbation theory gives the electronic permittivity and, except in most magnets, the Born charges. Where it can't take the ground state's functional, another stands in. Harmonic vibrations give the ions' part. Against measurements, r²SCAN's electronic permittivity was typically 5% off (HSE06's 2%), at worst 31% high or 66% low, and the top frequency 3%. Across 120 crystals, r²SCAN's static permittivity was typically 4% off below 20, and 21% above. Our DFT code gives the electrons' response and force constants. A repeat uses VASP. Our own scripts take slopes where runs give only forces or Berry phases, impose symmetry and sum rules, find the modes, and apply Gonze and Lee's formulas."}, "notes": ["Our DFT code calculated the response to a field and the vibrations at Γ by perturbation theory in BLYP, for the relaxed crystal."], "structure": {"cell": {"a": 10.521, "b": 7.952, "c": 9.371}, "sites": [["Ca", "4a", 0.1108, 0.0121, 0], ["Ca", "4a", 0.1839, 0.501, 0.0459], ["Ga", "4a", 0.0969, 0.6817, 0.6678], ["Ga", "4a", 0.1116, 0.2852, 0.6672], ["Ga", "4a", 0.1338, 0.6931, 0.3408], ["Ga", "4a", 0.1493, 0.2436, 0.3409], ["O", "4a", 0.0282, 0.4783, 0.6058], ["O", "4a", 0.0363, 0.2342, 0.8437], ["O", "4a", 0.0437, 0.1776, 0.1909], ["O", "4a", 0.0867, 0.1394, 0.5093], ["O", "4a", 0.1871, 0.6481, 0.8354], ["O", "4a", 0.2004, 0.4713, 0.319], ["O", "4a", 0.2074, 0.7486, 0.5188], ["O", "4a", 0.2085, 0.7891, 0.1733]], "relaxed_in": "BLYP", "starting_structure": "a measured one from the Crystallography Open Database"}, "values": {"electronic_permittivity": 3.47, "static_permittivity": 11.8, "refractive_index": 1.864, "birefringence": 0.047, "lowest_optical_vibration_at_Γ_in_cm⁻¹": 58, "highest_vibration_at_Γ_without_the_longitudinal_shift_in_cm⁻¹": 699, "highest_vibration_at_Γ_with_the_longitudinal_shift_in_cm⁻¹": 722}, "notes_on_the_results": {"notes": ["Electronic permittivity ε∞, with the ions held: 3.51 along a, 3.37 along b and 3.54 along c, with a mean of 3.47. Well below the gap and above the vibrations, the mean gives a refractive index of 1.864, and the birefringence is 0.047.", "Born charges in e, as means over directions, with their range over an element's sites: Ca +2.41 to +2.53, Ga +2.64 to +2.78, O −2.01 to −1.91.", "Static permittivity, with the ions free and the cell held: 11.1 along a, 12.5 along b and 11.9 along c, with a mean of 11.8. Of the 8.34 that the ions add to the mean, 0.87 comes from the vibration at 164 cm⁻¹ (kinetic energy 39% O, 38% Ca and 23% Ga) and 0.70 from that at 106 cm⁻¹ (46% Ga, 29% O and 26% Ca). The lowest vibration that adds 0.1 or more is at 101 cm⁻¹ (36% Ca, 36% Ga and 27% O), and adds 0.11. The polar vibrations' mean frequency, weighted by what each adds and taken over inverse squares, is 163 cm⁻¹. That leaves out those under 63 cm⁻¹, which together add only 0.06.", "Optical vibrations at Γ, without the longitudinal shift, run from 58 to 699 cm⁻¹, and number 165. The lowest one's kinetic energy is 55% Ga, 27% O and 19% Ca, and the highest one's 94% O. With the field that a long polar wave brings, the highest frequency in any direction is 722 cm⁻¹."]}, "run_times": {"this_calculation": ["Our DFT code, BLYP DFPT Γ-point phonons, permittivity and Born charges with their ground state (56 atoms, 24 k-points, further k-points of its own for the field's response): 9.5 min on 16 vCPUs (AMD EPYC)."]}}